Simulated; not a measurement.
{"series": "Gases in amorphous SiO₂ with one OH group to six Si", "what_changes": "the gas", "about": "These values are gathered from the members' own records, and the series may have further members that aren't given here. A pair of members is compared in the methods that have both. The methods disagree on it if two put it in opposite orders, each by more than any stated margin, and it's otherwise too close to tell if one is within that margin. Signs are counted likewise. A percentage is null where the mean size is within the margin. Agreement between methods doesn't show that they're right.", "quantities": [{"quantity": "the energy of solution at the lowest site, above the free gas, in eV", "methods_and_checks": ["Plane-wave PAW DFT in VASP 6.6.1, at Γ, as medians over up to five periodic amorphous cells of about 100 to 150 atoms, each with one whole, neutral molecule or atom of the gas. The cells were quenched by a learned potential, or built by bond switching with an assumed chemistry, and then relaxed by DFT. A learned potential proposed the sites and paths, with N₂ standing in for O₂ and NO, and r²SCAN+rVV10 converged those that decide. The other methods are single points at its structures, and r²SCAN alone lacks long-range dispersion. There is no zero-point or thermal term. Only the whole gas is followed. One that reacts with a film may be held more tightly, or pass through in another form, which these values leave out. r²SCAN+rVV10's medians, with zero-point energy, were compared with measurements by marks that were set beforehand. For He, Ne, H₂, O₂, Ar and N₂ in plain, melt-quenched amorphous SiO₂ they're 0.07 eV from silica glass's heats of solution on average, and five bind too strongly. That passes the mark of 0.1 eV, but is 64% of their mean size, so it shows little more than that they're small. SiO₂ of ordinary density that was built by bond switching does the same. No other member was checked."], "members": [{"member": "He", "note": "In 5 of 5 cells, r²SCAN+rVV10 gives -0.05, -0.04, -0.04, -0.04 and -0.05.", "rev-vdW-DF2": -0.06, "PBE0-D3(BJ)": -0.05, "r²SCAN": 0.0}, {"member": "Ne", "note": "In 5 of 5 cells, r²SCAN+rVV10 gives -0.17, -0.15, -0.16, -0.16 and -0.17.", "r²SCAN+rVV10": -0.16, "PBE0-D3(BJ)": -0.09, "r²SCAN": -0.07}, {"member": "Ar", "note": "In 5 of 5 cells, r²SCAN+rVV10 gives -0.26, -0.30, -0.25, -0.26 and -0.25.", "rev-vdW-DF2": -0.24, "r²SCAN": -0.07}, {"member": "Kr", "note": "In 5 of 5 cells, r²SCAN+rVV10 gives -0.30, -0.36, -0.24, -0.34 and -0.23.", "rev-vdW-DF2": -0.27, "PBE0-D3(BJ)": -0.29, "r²SCAN": -0.05}, {"member": "Xe", "note": "In 5 of 5 cells, r²SCAN+rVV10 gives -0.29, -0.43, -0.12, -0.41 and -0.09.", "r²SCAN+rVV10": -0.29, "rev-vdW-DF2": -0.24, "PBE0-D3(BJ)": -0.32, "r²SCAN": 0.05}, {"member": "H₂", "note": "In 5 of 5 cells, r²SCAN+rVV10 gives -0.12, -0.13, -0.13, -0.13 and -0.14.", "r²SCAN+rVV10": -0.13, "rev-vdW-DF2": -0.14}, {"member": "HF", "note": "In 5 of 5 cells, r²SCAN+rVV10 gives -0.56, -0.73, -0.77, -0.74 and -0.68.", "rev-vdW-DF2": -0.61, "PBE0-D3(BJ)": -0.61}, {"member": "H₂O", "note": "In 5 of 5 cells, r²SCAN+rVV10 gives -0.75, -0.80, -0.84, -0.79 and -0.75.", "rev-vdW-DF2": -0.67, "r²SCAN": -0.6}, {"member": "NH₃", "note": "In 5 of 5 cells, r²SCAN+rVV10 gives -0.87, -0.84, -0.92, -0.74 and -0.79.", "r²SCAN+rVV10": -0.84, "rev-vdW-DF2": -0.8}, {"member": "CH₄", "note": "In 5 of 5 cells, r²SCAN+rVV10 gives -0.31, -0.38, -0.29, -0.35 and -0.27.", "r²SCAN+rVV10": -0.31, "PBE0-D3(BJ)": -0.32, "r²SCAN": -0.07}, {"member": "CO", "note": "In 5 of 5 cells, r²SCAN+rVV10 gives -0.34, -0.36, -0.29, -0.33 and -0.34.", "r²SCAN+rVV10": -0.34}, {"member": "N₂", "note": "In 5 of 5 cells, r²SCAN+rVV10 gives -0.29, -0.33, -0.27, -0.30 and -0.27.", "r²SCAN+rVV10": -0.29, "rev-vdW-DF2": -0.27, "PBE0-D3(BJ)": -0.29}, {"member": "NO", "note": "In 5 of 5 cells, r²SCAN+rVV10 gives -0.34, -0.38, -0.36, -0.36 and -0.36.", "r²SCAN+rVV10": -0.36, "rev-vdW-DF2": -0.31, "PBE0-D3(BJ)": -0.29, "r²SCAN": -0.14}, {"member": "O₂", "note": "In 5 of 5 cells, r²SCAN+rVV10 gives -0.29, -0.33, -0.32, -0.31 and -0.32.", "r²SCAN+rVV10": -0.32, "rev-vdW-DF2": -0.24, "r²SCAN": -0.09}, {"member": "HCl", "note": "In 5 of 5 cells, r²SCAN+rVV10 gives -0.43, -0.55, -0.52, -0.47 and -0.46.", "rev-vdW-DF2": -0.4}, {"member": "CO₂", "note": "In 5 of 5 cells, r²SCAN+rVV10 gives -0.53, -0.60, -0.40, -0.53 and -0.48.", "r²SCAN+rVV10": -0.53, "r²SCAN": -0.21}, {"member": "Cl₂", "note": "In 5 of 5 cells, r²SCAN+rVV10 gives -0.57, -0.62, -0.36, -0.60 and -0.45.", "r²SCAN+rVV10": -0.57, "rev-vdW-DF2": -0.49, "PBE0-D3(BJ)": -0.49}]}, {"quantity": "the barrier to permeation, which is the highest energy on the lowest endless path minus the free gas's, in eV", "methods_and_checks": ["Plane-wave PAW DFT in VASP 6.6.1, at Γ, as medians over up to five periodic amorphous cells of about 100 to 150 atoms, each with one whole, neutral molecule or atom of the gas. The cells were quenched by a learned potential, or built by bond switching with an assumed chemistry, and then relaxed by DFT. A learned potential proposed the sites and paths, with N₂ standing in for O₂ and NO, and r²SCAN+rVV10 converged those that decide. The other methods are single points at its structures, and r²SCAN alone lacks long-range dispersion. There is no zero-point or thermal term. Only the whole gas is followed. One that reacts with a film may be held more tightly, or pass through in another form, which these values leave out. r²SCAN+rVV10's medians, with zero-point energy, were compared with measurements by marks that were set beforehand. Plain, melt-quenched amorphous SiO₂ passes, against silica glass. For He, Ne, H₂, O₂, Ar and N₂ the barriers to diffusion are off by 0.11 eV (14%) on average, and the permeabilities, at 200 to 1,000 °C, by a factor of 5. With Kr too, the permeabilities' activation energies are off by 0.16 eV (19%). Ar's barriers are too high, and O₂'s and N₂'s too low. SiO₂ of ordinary density that was built by bond switching is too open: its permeabilities are about 30 times too high, and their activation energies just miss their mark of 25%. A looser set of four barriers to diffusion, whose real films may differ from these cells, is off by 44%, and misses its mark of 35%. He's in amorphous ZrSiO₄ is within 1%, and water's is too low by under 10% in SiO₂ and by about a quarter in porous SiCOH, but H₂'s in hydrogenated carbon is six times too high. Against membranes that probably have pores or defects, with no mark, the activation energies of He and H₂ in SiC:H are six to eight times too high, and in the most methylated SiCOH, He's is about 20% too high and CO₂'s a third of the measured one. So a deposited film may pass a gas far more easily than these cells do. No other member was checked."]}, {"quantity": "the barrier to diffusion, which is the highest energy on the lowest endless path minus the lowest site's, in eV", "methods_and_checks": ["Plane-wave PAW DFT in VASP 6.6.1, at Γ, as medians over up to five periodic amorphous cells of about 100 to 150 atoms, each with one whole, neutral molecule or atom of the gas. The cells were quenched by a learned potential, or built by bond switching with an assumed chemistry, and then relaxed by DFT. A learned potential proposed the sites and paths, with N₂ standing in for O₂ and NO, and r²SCAN+rVV10 converged those that decide. The other methods are single points at its structures, and r²SCAN alone lacks long-range dispersion. There is no zero-point or thermal term. Only the whole gas is followed. One that reacts with a film may be held more tightly, or pass through in another form, which these values leave out. r²SCAN+rVV10's medians, with zero-point energy, were compared with measurements by marks that were set beforehand. Plain, melt-quenched amorphous SiO₂ passes, against silica glass. For He, Ne, H₂, O₂, Ar and N₂ the barriers to diffusion are off by 0.11 eV (14%) on average, and the permeabilities, at 200 to 1,000 °C, by a factor of 5. With Kr too, the permeabilities' activation energies are off by 0.16 eV (19%). Ar's barriers are too high, and O₂'s and N₂'s too low. SiO₂ of ordinary density that was built by bond switching is too open: its permeabilities are about 30 times too high, and their activation energies just miss their mark of 25%. A looser set of four barriers to diffusion, whose real films may differ from these cells, is off by 44%, and misses its mark of 35%. He's in amorphous ZrSiO₄ is within 1%, and water's is too low by under 10% in SiO₂ and by about a quarter in porous SiCOH, but H₂'s in hydrogenated carbon is six times too high. Against membranes that probably have pores or defects, with no mark, the activation energies of He and H₂ in SiC:H are six to eight times too high, and in the most methylated SiCOH, He's is about 20% too high and CO₂'s a third of the measured one. So a deposited film may pass a gas far more easily than these cells do. No other member was checked."]}]}